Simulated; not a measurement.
{"material": "amorphous SiO₂/largely crystalline HfO₂ with an oxide layer of 75% Nb and 25% Ge", "family": "dipole layers between amorphous silica and largely crystalline hafnia", "design": {"dopant": "Ge", "codopant": "Nb", "share": 75}, "added_cations_1e14_per_cm2": {"Ge": 1.81, "Nb": 5.44}, "method": "Learned potentials made this structure. NEP89 quenched the two films, and PET-MAD relaxed them, and then, with every mass set to 25 u, melted the middle of the stack at 5000 K, held it at 3200 K for 4.5 ps, cooled it to 1400 K in 9 ps and then to 100 K, and relaxed it. r²SCAN at 500 eV (PAW, Γ point, dipole correction) then relaxed it for up to 12 steps, towards 0.12 eV/Å. Atoms tagged 0 stayed where the potentials put them, and those tagged 2 moved as one body. The undoped stacks' and crystalline oxides' values were calculated beforehand in the DFT code, with the same PAW files. A threshold shift is the vacuum step of a blank, which is the same stack with a layer of HfO₂, less this stack's.", "check_against_measurements": "This method missed its check: for six elements, differences between mean shifts were 0.32 V off, where 0.25 was allowed and predicting no change gives 0.44. That supports a large change's direction, and not its size. The other quantities are unchecked. No measured shift was compared for Ge. No measured shift was compared for Nb.", "limits": "There is no silicon channel, gate metal or fixed charge, and the layer was put at the interface by hand. The potentials have no explicit long-range electrostatics. PET-MAD's energies favour large dipoles more than r²SCAN's do, so it probably exaggerates differences between layers. The slab's free faces can set its gap. The melt's height is fixed by an assumed volume for each oxide, which the added thickness mostly repeats.", "note": "This is one small glass. Its step scatters from glass to glass by 0.6 to 1.2 V, depending on the layer, so only the mean of many is a prediction. A state's shares are as the DFT code divides it among the atoms, and another division would give other shares.", "zero_of_the_shifts": "The blank only adds HfO₂ to HfO₂, which should shift nothing, yet its vacuum step lies 0.26 ± 0.05 V from that of the stack with no layer, for an unknown cause. So the zero of these shifts is unsure by about that much, and those from the blank were mostly more negative than the measured ones. This layer's mean shift is negative from the blank and positive from the stack with no layer, so the calculation doesn't show which way it moves a threshold.", "threshold_shift_of_all_cells_V": {"mean": -0.16, "standard_error": 0.061, "cells": 126, "mean_from_the_stack_with_no_layer": 0.1}, "r2SCAN": {"vacuum_step_hafnia_less_silica_eV": -1.931, "slab_gap_eV": 3.185, "highest_filled_state_shares": {"O": 0.96, "Si": 0.03, "Hf": 0.01, "Nb": 0.01, "Ge": 0.0}, "lowest_empty_state_shares": {"O": 0.33, "Si": 0.02, "Hf": 0.0, "Nb": 0.63, "Ge": 0.01}, "threshold_shift_V": 0.592, "largest_force_left_eV_per_angstrom": 0.094, "dopants": {"Ge": {"effective_coordination_number": 4.26, "oxygen_bond_angstrom": 1.774, "share_of_its_oxygens_on_Si": 0.11, "share_of_its_oxygens_on_Hf": 0.44}, "Nb": {"effective_coordination_number": 4.4, "oxygen_bond_angstrom": 1.9, "share_of_its_oxygens_on_Si": 0.48, "share_of_its_oxygens_on_Hf": 0.37}}, "Si_O_Si_bridges": 35, "oxygens_on_one_Si": 27, "O_O_bonds": 0}, "structure_from_the_learned_potentials": {"cell_angstrom": [10.5, 10.5, 30.0], "elements": "O Si O O O O Si O O O Si O O O Si O O Si O Si O Si O O O Si O Si Si O Si Si O O O O Si O O O O O Si O O O O O Si Si Si Si O O O O O O O O Si O O Si Si Si O O Si O Si O Hf O O O Hf Hf Hf O O O Hf Hf O O O Hf Hf O O Hf O O O O Hf O O Hf Hf Hf O O O O O O Hf O Hf O O O O O Hf O Hf Hf O Hf O Hf O O O O O O Hf O Hf O O O O O Hf Hf O O O O O O Nb O O O O O Nb Nb O Ge Nb O O O O Ge O O O Nb O Nb O O O", "tags": "101011110110010110111010100010111101110000100001001010100100000101101100222222211122122112121111122112221122211121212121212121212211221212111211111111111111111111111111111", "positions_angstrom": [[9.842, 4.996, 13.742], [9.276, 6.598, 8.976], [0.47, 2.451, 11.172], [2.996, 5.014, 5.259], [10.159, 9.153, 14.884], [9.689, 7.251, 12.452], [0.19, 0.868, 11.269], [7.558, 9.338, 10.66], [1.563, 6.036, 6.99], [8.5, 6.467, 10.373], [5.187, 0.983, 12.093], [9.256, 2.443, 7.544], [2.486, 1.594, 8.984], [5.637, 0.101, 13.387], [8.118, 1.306, 7.433], [9.26, 0.697, 10.514], [4.723, 2.473, 12.617], [5.619, 5.34, 8.53], [3.84, 0.581, 11.272], [2.828, 0.35, 10.014], [8.362, 4.646, 15.979], [3.418, 9.474, 7.513], [6.487, 6.677, 11.961], [8.483, 7.932, 8.458], [7.39, 8.607, 13.42], [4.455, 5.193, 5.962], [5.246, 6.572, 5.6], [1.819, 4.564, 6.326], [0.459, 2.573, 19.999], [4.248, 5.209, 7.62], [7.168, 10.165, 13.854], [0.901, 3.776, 10.428], [4.445, 5.2, 12.67], [0.163, 5.032, 11.147], [0.328, 7.123, 8.922], [4.409, 7.816, 14.516], [5.59, 9.194, 20.102], [2.51, 3.897, 10.872], [0.644, 3.569, 8.831], [4.739, 2.2, 7.676], [10.146, 8.079, 6.548], [4.772, 8.794, 6.937], [0.057, 5.861, 12.578], [6.522, 4.073, 8.011], [7.016, 1.912, 6.399], [3.622, 9.763, 9.116], [6.17, 6.789, 8.058], [6.466, 1.167, 11.141], [5.922, 2.996, 6.92], [5.887, 7.631, 6.684], [7.671, 0.486, 10.295], [8.675, 8.676, 7.032], [0.373, 3.963, 15.976], [8.685, 10.321, 7.081], [0.354, 0.594, 12.825], [0.257, 4.085, 6.223], [2.465, 3.141, 6.848], [1.339, 10.479, 10.521], [2.119, 8.528, 7.366], [7.323, 1.287, 8.847], [10.026, 3.853, 7.677], [3.101, 0.407, 6.78], [5.366, 3.873, 5.66], [8.172, 5.734, 17.16], [0.922, 7.451, 7.429], [9.539, 4.04, 15.04], [3.945, 7.422, 11.636], [9.201, 5.213, 8.077], [5.022, 6.235, 11.497], [5.202, 5.41, 10.098], [3.167, 1.871, 7.528], [7.318, 8.254, 6.194], [9.673, 2.429, 23.211], [8.318, 9.433, 24.672], [3.068, 5.929, 24.682], [8.318, 5.928, 24.673], [9.686, 5.928, 23.205], [7.016, 4.176, 24.311], [9.686, 9.43, 23.203], [9.334, 5.869, 21.034], [3.466, 0.989, 18.872], [1.646, 2.412, 21.108], [1.771, 7.678, 24.312], [7.023, 7.679, 24.303], [1.546, 5.986, 21.025], [8.26, 0.693, 22.721], [5.868, 2.431, 24.74], [9.805, 0.703, 14.428], [7.603, 0.526, 20.76], [3.01, 4.171, 22.73], [5.754, 0.329, 19.821], [1.763, 0.681, 24.319], [3.063, 2.321, 16.652], [6.442, 4.04, 19.034], [7.059, 8.85, 19.094], [8.294, 0.47, 13.074], [5.294, 2.357, 19.275], [0.616, 2.429, 24.741], [5.539, 4.176, 22.927], [5.335, 5.834, 18.948], [2.794, 4.286, 20.64], [4.434, 5.929, 23.209], [0.29, 4.176, 22.928], [5.878, 5.934, 24.731], [1.633, 9.363, 20.321], [9.53, 2.719, 20.751], [3.022, 7.681, 22.727], [5.538, 0.683, 22.927], [4.421, 2.43, 23.218], [0.483, 6.378, 17.332], [2.329, 0.532, 17.169], [4.136, 5.871, 21.027], [5.879, 9.427, 24.733], [0.971, 3.972, 19.323], [5.548, 7.68, 22.915], [8.551, 0.597, 19.031], [7.016, 0.682, 24.31], [6.838, 6.124, 20.403], [4.433, 9.431, 23.211], [2.676, 0.615, 20.632], [3.059, 2.432, 24.7], [2.892, 7.622, 20.578], [8.26, 4.17, 22.723], [7.916, 4.29, 20.404], [0.626, 5.932, 24.736], [0.968, 1.303, 15.742], [3.067, 9.432, 24.683], [4.157, 2.447, 21.031], [0.29, 0.683, 22.928], [3.008, 0.693, 22.732], [8.132, 7.714, 20.607], [9.188, 9.583, 17.327], [1.765, 4.176, 24.318], [8.31, 2.431, 24.69], [0.764, 1.192, 19.142], [0.3, 7.68, 22.918], [9.78, 7.794, 19.33], [8.273, 7.681, 22.718], [10.22, 9.822, 19.147], [0.252, 5.987, 19.38], [9.286, 9.586, 21.057], [0.626, 9.426, 24.734], [6.069, 9.001, 16.697], [6.67, 9.172, 21.379], [1.783, 7.505, 15.462], [8.79, 7.12, 16.51], [7.97, 7.802, 11.756], [3.521, 9.801, 16.323], [2.32, 6.616, 18.859], [1.619, 6.153, 12.963], [8.889, 5.14, 18.59], [9.182, 2.572, 14.566], [2.335, 6.308, 16.796], [10.334, 8.225, 16.404], [7.66, 0.028, 15.408], [1.838, 3.053, 15.67], [2.893, 7.628, 13.325], [3.997, 4.176, 19.007], [4.15, 6.995, 17.124], [2.755, 4.759, 15.994], [6.363, 1.33, 17.619], [4.548, 8.425, 16.137], [2.186, 9.14, 13.098], [4.1, 9.501, 21.084], [6.917, 2.427, 20.734], [3.353, 3.708, 12.535], [2.245, 3.197, 13.891], [7.274, 10.264, 17.382], [4.75, 7.875, 19.523], [6.643, 6.092, 17.498], [1.07, 9.314, 17.6]]}, "structure_after_r2SCAN": {"cell_angstrom": [10.5, 10.5, 30.0], "elements": "O Si O O O O Si O O O Si O O O Si O O Si O Si O Si O O O Si O Si Si O Si Si O O O O Si O O O O O Si O O O O O Si Si Si Si O O O O O O O O Si O O Si Si Si O O Si O Si O Hf O O O Hf Hf Hf O O O Hf Hf O O O Hf Hf O O Hf O O O O Hf O O Hf Hf Hf O O O O O O Hf O Hf O O O O O Hf O Hf Hf O Hf O Hf O O O O O O Hf O Hf O O O O O Hf Hf O O O O O O Nb O O O O O Nb Nb O Ge Nb O O O O Ge O O O Nb O Nb O O O", "tags": "101011110110010110111010100010111101110000100001001010100100000101101100222222211122122112121111122112221122211121212121212121212211221212111211111111111111111111111111111", "positions_angstrom": [[9.811, 5.057, 13.682], [9.276, 6.598, 8.976], [0.543, 2.425, 11.144], [2.996, 5.014, 5.259], [10.028, 9.171, 14.682], [9.685, 7.288, 12.379], [0.169, 0.857, 11.185], [7.553, 9.347, 10.624], [1.563, 6.036, 6.99], [8.456, 6.464, 10.347], [5.094, 1.021, 12.034], [9.256, 2.443, 7.544], [2.486, 1.594, 8.984], [5.54, 0.136, 13.328], [8.118, 1.306, 7.433], [9.228, 0.755, 10.456], [4.665, 2.53, 12.53], [5.619, 5.34, 8.53], [3.725, 0.593, 11.282], [2.779, 0.33, 9.988], [8.208, 4.656, 15.797], [3.418, 9.474, 7.513], [6.46, 6.696, 11.937], [8.483, 7.932, 8.458], [7.337, 8.642, 13.367], [4.455, 5.193, 5.962], [5.246, 6.572, 5.6], [1.819, 4.564, 6.326], [0.294, 2.671, 19.777], [4.248, 5.209, 7.62], [7.086, 10.207, 13.718], [0.894, 3.78, 10.411], [4.4, 5.258, 12.661], [0.082, 5.008, 11.093], [0.328, 7.123, 8.922], [4.372, 7.837, 14.309], [5.431, 9.289, 19.872], [2.502, 3.983, 10.814], [0.644, 3.569, 8.831], [4.739, 2.2, 7.676], [10.146, 8.079, 6.548], [4.772, 8.794, 6.937], [0.02, 5.882, 12.494], [6.522, 4.073, 8.011], [7.016, 1.912, 6.399], [3.622, 9.763, 9.116], [6.17, 6.789, 8.058], [6.357, 1.146, 11.06], [5.922, 2.996, 6.92], [5.887, 7.631, 6.684], [7.637, 0.5, 10.294], [8.675, 8.676, 7.032], [0.215, 3.936, 15.918], [8.685, 10.321, 7.081], [0.286, 0.544, 12.735], [0.257, 4.085, 6.223], [2.465, 3.141, 6.848], [1.271, 10.434, 10.414], [2.119, 8.528, 7.366], [7.323, 1.287, 8.847], [10.026, 3.853, 7.677], [3.101, 0.407, 6.78], [5.366, 3.873, 5.66], [8.013, 5.787, 16.933], [0.922, 7.451, 7.429], [9.432, 4.06, 14.915], [3.919, 7.42, 11.471], [9.201, 5.213, 8.077], [5.007, 6.237, 11.457], [5.206, 5.368, 10.095], [3.167, 1.871, 7.528], [7.318, 8.254, 6.194], [9.5, 2.526, 22.967], [8.145, 9.53, 24.428], [2.895, 6.026, 24.438], [8.145, 6.026, 24.429], [9.513, 6.025, 22.96], [6.844, 4.274, 24.066], [9.513, 9.527, 22.959], [9.17, 5.959, 20.797], [3.306, 1.032, 18.647], [1.473, 2.517, 20.893], [1.598, 7.776, 24.067], [6.85, 7.777, 24.059], [1.384, 6.094, 20.788], [8.087, 0.79, 22.477], [5.695, 2.528, 24.495], [9.707, 0.748, 14.291], [7.438, 0.616, 20.518], [2.837, 4.269, 22.486], [5.595, 0.414, 19.578], [1.59, 0.778, 24.074], [2.96, 2.356, 16.466], [6.27, 4.131, 18.798], [6.922, 8.943, 18.88], [8.188, 0.511, 12.905], [5.124, 2.443, 19.016], [0.443, 2.526, 24.497], [5.366, 4.274, 22.682], [5.168, 5.92, 18.702], [2.628, 4.384, 20.397], [4.261, 6.027, 22.965], [0.117, 4.274, 22.684], [5.705, 6.032, 24.487], [1.468, 9.456, 20.107], [9.362, 2.816, 20.518], [2.849, 7.778, 22.483], [5.365, 0.78, 22.683], [4.249, 2.528, 22.974], [0.364, 6.473, 17.107], [2.228, 0.546, 16.934], [3.974, 5.958, 20.787], [5.706, 9.525, 24.489], [0.805, 4.067, 19.101], [5.376, 7.778, 22.671], [8.392, 0.687, 18.782], [6.844, 0.779, 24.066], [6.676, 6.215, 20.157], [4.26, 9.528, 22.967], [2.5, 0.722, 20.404], [2.886, 2.529, 24.455], [2.732, 7.724, 20.339], [8.088, 4.267, 22.478], [7.742, 4.378, 20.165], [0.454, 6.03, 24.491], [0.851, 1.334, 15.567], [2.894, 9.529, 24.439], [3.986, 2.522, 20.781], [0.117, 0.781, 22.684], [2.836, 0.79, 22.488], [7.965, 7.798, 20.37], [9.054, 9.631, 17.126], [1.592, 4.274, 24.074], [8.137, 2.528, 24.446], [0.598, 1.28, 18.947], [0.128, 7.777, 22.674], [9.624, 7.88, 19.106], [8.1, 7.779, 22.473], [10.079, 9.905, 18.933], [0.096, 6.079, 19.148], [9.123, 9.688, 20.818], [0.453, 9.524, 24.49], [5.976, 9.076, 16.488], [6.508, 9.261, 21.151], [1.73, 7.571, 15.252], [8.655, 7.151, 16.273], [7.945, 7.813, 11.713], [3.43, 9.818, 16.102], [2.192, 6.696, 18.633], [1.597, 6.136, 12.834], [8.733, 5.229, 18.365], [9.084, 2.618, 14.366], [2.224, 6.376, 16.578], [10.186, 8.28, 16.212], [7.592, 0.135, 15.253], [1.715, 3.109, 15.526], [2.846, 7.645, 13.124], [3.824, 4.253, 18.765], [4.048, 7.041, 16.911], [2.604, 4.804, 15.781], [6.201, 1.426, 17.385], [4.479, 8.459, 15.916], [2.129, 9.145, 12.869], [3.943, 9.598, 20.847], [6.751, 2.509, 20.48], [3.296, 3.772, 12.489], [2.101, 3.212, 13.752], [7.149, 10.373, 17.18], [4.603, 7.972, 19.291], [6.493, 6.167, 17.268], [0.943, 9.386, 17.394]]}, "run_times": ["melt and quench of 2 cells with the learned potential PET-MAD, 64 runs (171 atoms): 3,231 to 6,951 s each on 4 vCPUs (AMD EPYC).", "r²SCAN relaxation, 127 runs (171 atoms): 97 to 907 s each on 16 vCPUs (AMD EPYC, Intel Xeon).", "HSE06 single point, 4 runs (171 atoms): 388 to 1,281 s each on 16 vCPUs (AMD EPYC, Intel Xeon)."]}